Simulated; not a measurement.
{"formula": "La3Ga5SiO14", "space_group": "P3", "property": "infrared spectrum", "method": {"name": "r²SCAN, from the harmonic vibrations at Γ and the Born charges", "program": "dft", "known_error": "In our tests of r²SCAN on 200 measured infrared and Raman lines of 41 crystals, half of the frequencies were within 1.6% and nine in ten within 7%, soft ones worst, but no intensity was compared with a measurement."}, "notes": ["By symmetry, the optical modes are 22A + 22E, seen in both Raman and infrared spectra.", "Only a few kinds of bond are examined in naming a mode's motion, so it may also stretch others.", "The lines are at their harmonic, transverse frequencies. Stability away from Γ wasn't calculated. Intensities are areas, averaged over directions and for a mole of the formula as it's written. A relative one has the largest as 100. Brackets give the direction of the field that is absorbed. Only the main shares of the kinetic energy are given.", "The remaining notes are on the crystal's structure and ground state.", "The gap in r²SCAN is typically 20 to 30% too narrow, by our tests."], "caution": "Some of these results are doubtful; see the notes after them.", "values": {"infrared_active_lines": 44, "strongest_line_cm-1": 507, "its_intensity_km_per_mol": 1323, "total_intensity_km_per_mol": 16568, "highest_polar_longitudinal_frequency_cm-1": 983, "lines": [{"frequency_cm-1": 60, "symmetry": "A (∥ c)", "relative_intensity": 45, "raman_active": true, "kinetic_energy": "O 70%, La 19%"}, {"frequency_cm-1": 78, "symmetry": "E (⊥ c)", "relative_intensity": 18, "raman_active": true, "kinetic_energy": "Ga 56%, La 22%, O 21%"}, {"frequency_cm-1": 89, "symmetry": "A (∥ c)", "relative_intensity": 0, "raman_active": true, "kinetic_energy": "O 57%, Ga 38%"}, {"frequency_cm-1": 102, "symmetry": "E (⊥ c)", "relative_intensity": 21, "raman_active": true, "kinetic_energy": "La 73%"}, {"frequency_cm-1": 107, "symmetry": "E (⊥ c)", "relative_intensity": 17, "raman_active": true, "kinetic_energy": "La 54%, Ga 26%, O 18%"}, {"frequency_cm-1": 117, "symmetry": "A (∥ c)", "relative_intensity": 0, "raman_active": true, "kinetic_energy": "La 77%, Ga 16%"}, {"frequency_cm-1": 127, "symmetry": "E (⊥ c)", "relative_intensity": 23, "raman_active": true, "kinetic_energy": "La 49%, Ga 27%, O 23%"}, {"frequency_cm-1": 141, "symmetry": "A (∥ c)", "relative_intensity": 0, "raman_active": true, "kinetic_energy": "La 61%, Ga 33%"}, {"frequency_cm-1": 152, "symmetry": "A (∥ c)", "relative_intensity": 2, "raman_active": true, "kinetic_energy": "Ga 43%, La 35%, O 23%"}, {"frequency_cm-1": 154, "symmetry": "E (⊥ c)", "relative_intensity": 34, "raman_active": true, "kinetic_energy": "O 44%, Ga 42%"}, {"frequency_cm-1": 189, "symmetry": "E (⊥ c)", "relative_intensity": 45, "raman_active": true, "kinetic_energy": "O 59%, Ga 16%"}, {"frequency_cm-1": 190, "symmetry": "A (∥ c)", "relative_intensity": 3, "raman_active": true, "kinetic_energy": "Ga 56%, O 29%"}, {"frequency_cm-1": 209, "symmetry": "E (⊥ c)", "relative_intensity": 12, "raman_active": true, "kinetic_energy": "O 47%, Ga 40%"}, {"frequency_cm-1": 212, "symmetry": "A (∥ c)", "relative_intensity": 28, "raman_active": true, "kinetic_energy": "O 66%, Si 18%"}, {"frequency_cm-1": 218, "symmetry": "A (∥ c)", "relative_intensity": 4, "raman_active": true, "kinetic_energy": "O 45%, Ga 42%"}, {"frequency_cm-1": 229, "symmetry": "E (⊥ c)", "relative_intensity": 45, "raman_active": true, "kinetic_energy": "O 61%, Ga 34%"}, {"frequency_cm-1": 243, "symmetry": "A (∥ c)", "relative_intensity": 2, "raman_active": true, "kinetic_energy": "O 67%, Ga 23%"}, {"frequency_cm-1": 256, "symmetry": "E (⊥ c)", "relative_intensity": 22, "raman_active": true, "kinetic_energy": "O 56%, Ga 42%"}, {"frequency_cm-1": 272, "symmetry": "A (∥ c)", "relative_intensity": 6, "raman_active": true, "kinetic_energy": "O 54%, Ga 26%, La 17%"}, {"frequency_cm-1": 276, "symmetry": "E (⊥ c)", "relative_intensity": 16, "raman_active": true, "kinetic_energy": "Ga 55%, O 43%"}, {"frequency_cm-1": 299, "symmetry": "E (⊥ c)", "relative_intensity": 45, "raman_active": true, "kinetic_energy": "O 60%, Ga 34%"}, {"frequency_cm-1": 306, "symmetry": "A (∥ c)", "relative_intensity": 18, "raman_active": true, "kinetic_energy": "Ga 73%, O 21%"}, {"frequency_cm-1": 319, "symmetry": "E (⊥ c)", "relative_intensity": 40, "raman_active": true, "kinetic_energy": "O 86%"}, {"frequency_cm-1": 324, "symmetry": "E (⊥ c)", "relative_intensity": 37, "raman_active": true, "kinetic_energy": "O 84%"}, {"frequency_cm-1": 344, "symmetry": "A (∥ c)", "relative_intensity": 3, "raman_active": true, "kinetic_energy": "O 64%, Ga 34%"}, {"frequency_cm-1": 357, "symmetry": "E (⊥ c)", "relative_intensity": 38, "raman_active": true, "kinetic_energy": "O 92%"}, {"frequency_cm-1": 423, "symmetry": "E (⊥ c)", "relative_intensity": 56, "raman_active": true, "kinetic_energy": "O 90%"}, {"frequency_cm-1": 447, "symmetry": "E (⊥ c)", "relative_intensity": 39, "raman_active": true, "kinetic_energy": "O 88%", "motion": "stretches Ga–O"}, {"frequency_cm-1": 477, "symmetry": "A (∥ c)", "relative_intensity": 10, "raman_active": true, "kinetic_energy": "O 96%", "motion": "stretches Ga–O"}, {"frequency_cm-1": 499, "symmetry": "E (⊥ c)", "relative_intensity": 49, "raman_active": true, "kinetic_energy": "O 77%, Si 16%"}, {"frequency_cm-1": 507, "symmetry": "A (∥ c)", "relative_intensity": 100, "raman_active": true, "kinetic_energy": "O 82%, Ga 18%", "motion": "stretches Ga–O"}, {"frequency_cm-1": 551, "symmetry": "E (⊥ c)", "relative_intensity": 9, "raman_active": true, "kinetic_energy": "O 84%"}, {"frequency_cm-1": 567, "symmetry": "A (∥ c)", "relative_intensity": 0, "raman_active": true, "kinetic_energy": "O 95%", "motion": "stretches Ga–O"}, {"frequency_cm-1": 572, "symmetry": "A (∥ c)", "relative_intensity": 20, "raman_active": true, "kinetic_energy": "O 79%, Si 17%", "motion": "bends SiO₄ groups"}, {"frequency_cm-1": 631, "symmetry": "E (⊥ c)", "relative_intensity": 89, "raman_active": true, "kinetic_energy": "O 90%", "motion": "stretches Ga–O"}, {"frequency_cm-1": 640, "symmetry": "A (∥ c)", "relative_intensity": 87, "raman_active": true, "kinetic_energy": "O 83%, Ga 17%", "motion": "stretches Ga–O"}, {"frequency_cm-1": 650, "symmetry": "A (∥ c)", "relative_intensity": 24, "raman_active": true, "kinetic_energy": "O 91%", "motion": "stretches Ga–O"}, {"frequency_cm-1": 692, "symmetry": "E (⊥ c)", "relative_intensity": 62, "raman_active": true, "kinetic_energy": "O 91%", "motion": "stretches Ga–O"}, {"frequency_cm-1": 709, "symmetry": "A (∥ c)", "relative_intensity": 11, "raman_active": true, "kinetic_energy": "O 97%", "motion": "stretches Ga–O"}, {"frequency_cm-1": 726, "symmetry": "E (⊥ c)", "relative_intensity": 17, "raman_active": true, "kinetic_energy": "O 89%", "motion": "stretches Ga–O"}, {"frequency_cm-1": 750, "symmetry": "A (∥ c)", "relative_intensity": 0, "raman_active": true, "kinetic_energy": "O 95%", "motion": "stretches Ga–O"}, {"frequency_cm-1": 855, "symmetry": "A (∥ c)", "relative_intensity": 7, "raman_active": true, "kinetic_energy": "O 98%", "motion": "stretches Si–O symmetrically"}, {"frequency_cm-1": 896, "symmetry": "E (⊥ c)", "relative_intensity": 94, "raman_active": true, "kinetic_energy": "O 62%, Si 37%", "motion": "stretches Si–O antisymmetrically"}, {"frequency_cm-1": 958, "symmetry": "A (∥ c)", "relative_intensity": 53, "raman_active": true, "kinetic_energy": "O 56%, Si 44%", "motion": "stretches Si–O antisymmetrically"}]}, "structure": {"cell": {"a": 8.182, "c": 5.086}, "sites": [["La", "3d", 0.329, 0.0819, 0], ["Ga", "1a", 0, 0, 0.4862], ["Ga", "1b", "1/3", "2/3", 1.0194], ["Ga", "3d", 0.098, 0.6648, 0.5038], ["Si", "1c", "2/3", "1/3", 0.5542], ["O", "1a", 0, 0, 0.8424], ["O", "1c", "2/3", "1/3", 0.2372], ["O", "3d", -0.0067, 0.7928, 0.3346], ["O", "3d", 0.121, 0.5078, 0.2707], ["O", "3d", 0.2122, 0.4378, 0.7992], ["O", "3d", 0.5137, 0.3811, 0.6917]], "relaxed_in": "r²SCAN", "starting_structure": "a calculated one from the Materials Project"}, "ground_state": {"method": "r²SCAN", "program": "dft", "energy_above_hull_meV_per_atom": 1, "magnetic_order": "none"}, "notes_on_the_results": {"notes": ["The second strongest line, at 896 cm⁻¹, is 94% as strong as the strongest, so a small error could make them change places.", "The Born charges, as means over directions and each element's atoms, are 4.11 for La, 3.01 for Ga, 3.05 for Si and −2.17 for O. A line's dipole needn't follow from the mean Born charges, since their principal values run from −2.89 to −1.50 for O."]}, "run_times": {"this_property": ["r²SCAN DFPT Γ-point phonons, permittivity and Born charges with their ground state (23 atoms, 36 k-points, further k-points of its own for the field's response): 56 s on 16 vCPUs (AMD EPYC)."]}}